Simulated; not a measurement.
{"formula": "Tl2Zr(PO4)2", "space_group": "P-3", "property": "effective masses", "method": {"name": "r²SCAN without spin–orbit coupling or phonons, as the bare bands' conductivity masses, averaged over each edge's carriers at 300 K", "program": "The DFT code and BoltzTraP2 26.3.1"}, "notes": ["A carrier's mass is the harmonic mean over directions.", "The distance to the next band is the least at one k-point, among the states within 0.1 eV of the edge.", "Spin–orbit coupling on its heavy atoms can change the masses markedly.", "Coordinates of k are in the reciprocal axes of the conventional cell.", "The remaining notes are on the crystal's structure and ground state.", "The gap in r²SCAN is typically 20 to 30% too narrow, by our tests.", "With spin–orbit coupling a gap in r²SCAN is usually too narrow, so it needn't be nearer the real one than the gap without."], "caution": "Some of these results are doubtful; see the notes after them.", "values": {"electron_mass_mₑ": 0.93, "electron_masses_by_direction_mₑ": {"in the ab plane": 0.71, "along c": 2.5}, "electron_density_of_states_mass_mₑ": 2.2, "effective_density_of_conduction_states_at_300_K_per_cm3": 8.1e+19, "conduction_bottom_at": "M", "distance_to_the_next_conduction_band_eV": 0.69, "hole_mass_mₑ": 4.9, "hole_masses_by_direction_mₑ": {"in the ab plane": 3.8, "along c": 13}, "hole_density_of_states_mass_mₑ": 12, "effective_density_of_valence_states_at_300_K_per_cm3": 1.1e+21, "valence_top_at": "near k = (0.33, 0.25, 0.17)", "distance_to_the_next_valence_band_eV": 0.0}, "structure": {"cell": {"a": 5.23, "c": 9.323}, "sites": [["Tl", "2d", "1/3", "2/3", 0.3549], ["Zr", "1a", 0, 0, 0], ["P", "2d", "1/3", "2/3", 0.8133], ["O", "2d", "1/3", "2/3", 0.6503], ["O", "6g", 0.097, 0.3613, 0.8702]], "relaxed_in": "r²SCAN", "starting_structure": "a calculated one, made by putting other elements into a structure from the Materials Project or the Crystallography Open Database and relaxing it with the learned potential PET-OMat"}, "ground_state": {"method": "r²SCAN", "program": "dft", "energy_above_hull_meV_per_atom": 16, "magnetic_order": "none"}, "notes_on_the_results": {"on_the_method": {"known_error": "We have no test on bands as narrow as its holes', whose masses depend strongly on the functional, and whose real carriers often hop as small polarons."}}, "run_times": {"this_property": ["r²SCAN single point with band energies, 2 runs (13 atoms, 48 k-points): 6 s (bands at 1 k-point) and 13 s (bands at 52 k-points) on 4 vCPUs (Intel Xeon).", "r²SCAN single point with band energies, 4 runs (13 atoms, 48 k-points): from 13 s (bands at 262 k-points) to 27 s (bands at 320 k-points) on 16 vCPUs (Intel Xeon), summing to 86 s.", "BoltzTraP2, band interpolation and Boltzmann transport (13 atoms, 6 bands, 564 irreducible k-points): 6 s on 4 vCPUs (AMD EPYC).", "Together these used 25 vCPU-minutes."]}}